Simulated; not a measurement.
{"formula": "Li2WO4", "space_group": "C2/c", "property": "phonon spectrum", "method": {"name": "harmonic phonons by finite displacements in r²SCAN", "program": "The DFT code for the forces and phonopy 4.13 for the dynamical matrices, with our own scripts for the force constants, their interpolation and the sums", "known_error": "In our tests of r²SCAN on insulators without moments, the highest optical frequency at Γ, without any longitudinal shift, was typically 1.3% from the measured one (91 crystals) and the entropy at 298 K 1.2% (62), with nine in ten within about 6 and 4%, but one soft polar mode was 30% too low. Those tests had phonopy's usual interpolation, and not this one, which hasn't been tested against measurement. It's least sure for the softest sound waves, which it can make too stiff or too soft, and so for the displacements, above all in layers, chains or molecules."}, "notes": ["The force constants are from frozen waves at 9 distinct wavevectors, on a superlattice that is at least 11 Å across. One further wave was calculated apart, and the interpolation doesn't use it.", "The LO–TO splitting is from Born charges and ε∞ found by perturbation theory with r²SCAN.", "The optical frequencies at Γ are without the shift of the longitudinal modes.", "The sums over the modes are given whether or not the crystal survives to each temperature, and leave out anharmonicity and thermal expansion.", "An instability between the calculated wavevectors could be missed, as could a weak one to a uniform strain.", "The Debye temperature is that of a Debye spectrum with the same mean frequency, and can lie far from the usual one, which rests on the sound waves.", "Wavevectors q are in the reciprocal axes of the conventional cell.", "The values leave out spin–orbit coupling.", "The remaining notes are on the crystal's structure and ground state.", "A real form can lie above another if it is made at high pressure or temperature. DFT can also misrank two forms, as r²SCAN puts rutile above anatase, and hcp Co above bcc.", "In a wide-gap oxide of Ti, V, Nb, Ta, Mo or W, the gap in r²SCAN is typically 0 to 15% below the measured edge of absorption, by our tests."], "caution": "The crystal's structure or ground state is in some doubt; see the notes after the results.", "structure": {"cell": {"a": 9.755, "b": 5.917, "c": 4.986, "beta": 91.23}, "sites": [["Li", "8f", 0.1982, 0.1492, 0.2572], ["W", "4e", 0, 0.6732, 0.25], ["O", "8f", 0.1073, 0.3994, 0.0616], ["O", "8f", 0.1273, 0.1417, 0.6212]], "relaxed_in": "r²SCAN", "starting_structure": "a measured one from the Crystallography Open Database"}, "values": {"has_imaginary_modes": false, "highest_frequency_cm-1": 935, "optical_frequencies_at_gamma_cm-1": [70, 130, 140, 147, 200, 201, 227, 259, 263, 264, 281, 285, 296, 305, 318, 325, 336, 351, 360, 364, 368, 399, 416, 427, 431, 435, 447, 450, 463, 532, 547, 615, 658, 681, 699, 823, 830, 882, 897], "highest_longitudinal_frequency_at_gamma_cm-1": 935, "frequencies_at_zone_boundary_cm-1": {"q = (1, 0, 0)": [33, 34, 44, 111, 120, 131, 195, 199, 210, 216, 248, 256, 256, 290, 291, 310, 327, 331, 343, 344, 358, 374, 394, 398, 398, 405, 409, 424, 461, 465, 498, 498, 524, 548, 597, 654, 697, 705, 802, 887, 906, 919], "q = (1/2, 1/2, 0)": [60, 63, 76, 90, 140, 147, 185, 196, 226, 228, 244, 245, 269, 275, 302, 307, 323, 328, 331, 342, 351, 356, 366, 376, 403, 409, 427, 440, 441, 454, 455, 495, 523, 554, 614, 660, 684, 753, 817, 858, 902, 923], "q = (0, 0, 1/2)": [69, 69, 90, 90, 148, 148, 189, 189, 210, 210, 231, 231, 266, 266, 294, 294, 310, 310, 350, 350, 365, 365, 382, 382, 410, 410, 422, 422, 431, 431, 485, 485, 546, 546, 669, 669, 722, 722, 845, 845, 890, 890], "q = (1/2, 1/2, 1/2)": [77, 82, 89, 104, 154, 163, 196, 205, 208, 213, 227, 250, 265, 287, 290, 298, 302, 310, 331, 345, 346, 346, 363, 385, 394, 405, 424, 435, 441, 458, 462, 530, 540, 557, 638, 646, 701, 746, 816, 852, 898, 903], "q = (1, 0, 1/2)": [88, 88, 112, 112, 144, 144, 188, 188, 213, 213, 239, 239, 267, 267, 277, 277, 321, 321, 342, 342, 348, 348, 364, 364, 403, 403, 440, 440, 454, 454, 504, 504, 539, 539, 639, 639, 721, 721, 848, 848, 900, 900]}, "dispersion_cm-1": {"(ζ, 0, 0)": {"ζ = 0": [0, 0, 0, 70, 139, 140, 147, 200, 201, 248, 263, 264, 281, 285, 296, 305, 318, 318, 331, 336, 351, 360, 364, 399, 416, 427, 431, 435, 440, 450, 463, 510, 532, 547, 637, 658, 681, 699, 823, 882, 897, 917], "ζ = 1/2*": [23, 27, 63, 81, 133, 135, 171, 199, 199, 234, 246, 267, 275, 281, 295, 307, 322, 327, 341, 342, 349, 369, 376, 388, 411, 420, 422, 426, 453, 465, 474, 502, 529, 548, 615, 656, 695, 698, 811, 886, 903, 917], "ζ = 1": [33, 34, 44, 111, 120, 131, 195, 199, 210, 216, 248, 256, 256, 290, 291, 310, 327, 331, 343, 344, 358, 374, 394, 398, 398, 405, 409, 424, 461, 465, 498, 498, 524, 548, 597, 654, 697, 705, 802, 887, 906, 919]}, "(0, ζ, 0)": {"ζ = 0": [0, 0, 0, 70, 130, 140, 147, 200, 201, 227, 259, 263, 264, 281, 285, 298, 305, 325, 326, 339, 360, 364, 368, 379, 399, 416, 427, 431, 440, 447, 463, 521, 532, 547, 615, 658, 681, 778, 823, 830, 897, 935], "ζ = 1/2*": [37, 59, 81, 92, 145, 148, 179, 201, 207, 228, 241, 259, 270, 286, 298, 304, 306, 328, 342, 344, 353, 357, 363, 380, 399, 415, 428, 436, 440, 452, 453, 507, 522, 553, 611, 660, 682, 758, 810, 865, 897, 923], "ζ = 1": [33, 34, 44, 111, 120, 131, 195, 199, 210, 216, 248, 256, 256, 290, 291, 310, 327, 331, 343, 344, 358, 374, 394, 398, 398, 405, 409, 424, 461, 465, 498, 498, 524, 548, 597, 654, 697, 705, 802, 887, 906, 919]}, "(0, 0, ζ)": {"ζ = 0": [0, 0, 0, 70, 130, 140, 147, 200, 201, 243, 263, 264, 268, 281, 285, 296, 305, 318, 336, 351, 354, 360, 364, 399, 413, 420, 427, 431, 435, 450, 463, 501, 532, 547, 658, 681, 699, 744, 823, 870, 882, 897], "ζ = 1/4": [36, 45, 77, 86, 140, 144, 156, 200, 205, 234, 242, 249, 255, 274, 287, 303, 317, 320, 333, 339, 342, 382, 388, 391, 413, 415, 421, 427, 431, 439, 471, 495, 538, 547, 661, 677, 706, 737, 829, 862, 884, 895], "ζ = 1/2": [69, 69, 90, 90, 148, 148, 189, 189, 210, 210, 231, 231, 266, 266, 294, 294, 310, 310, 350, 350, 365, 365, 382, 382, 410, 410, 422, 422, 431, 431, 485, 485, 546, 546, 669, 669, 722, 722, 845, 845, 890, 890]}}, "density_of_states": {"bin_width_cm-1": 50, "percent_of_modes": [1, 7, 4, 6, 9, 10, 12, 9, 11, 6, 5, 1, 2, 4, 2, 1, 3, 4, 2]}, "mean_frequency_cm-1": 396, "mean_frequency_by_element_cm-1": {"Li": 358, "W": 188, "O": 468}, "debye_temperature_of_the_mean_frequency_K": 760, "widest_gap_cm-1": 40, "branch_groups": [{"branches": 34, "range_cm-1": [0, 557], "kinetic_energy_percent": {"O": 49, "Li": 35, "W": 16}}, {"branches": 4, "range_cm-1": [597, 787], "kinetic_energy_percent": {"O": 91}}, {"branches": 4, "range_cm-1": [802, 935], "kinetic_energy_percent": {"O": 93}}], "zero_point_energy_meV_per_atom": 73.7, "vibrational_free_energy_meV_per_atom": {"50 K": 74, "100 K": 72, "200 K": 64, "298 K": 50, "600 K": -30, "1000 K": -191}, "vibrational_entropy_J_per_K_mol_atoms": {"50 K": 1.3, "100 K": 4.1, "200 K": 11.2, "298 K": 17.7, "600 K": 32.2, "1000 K": 44.2}, "isochoric_heat_capacity_J_per_K_mol_atoms": {"50 K": 2.3, "100 K": 6.6, "200 K": 14.1, "298 K": 18.2, "600 K": 22.7, "1000 K": 24.1}, "isochoric_specific_heat_at_298_K_J_per_g_K": 0.487, "mean_on_site_force_constant_N_per_m": {"Li": 56, "W": 796, "O": 260}, "rms_displacement_along_one_axis_at_298_K_Å": {"Li": 0.124, "W": 0.077, "O": 0.094}, "rms_displacement_along_one_axis_at_0_K_Å": {"Li": 0.087, "W": 0.03, "O": 0.057}, "rms_displacement_by_axis_at_298_K_Å": {"Li": {"a": 0.133, "b": 0.119, "c": 0.118}, "W": {"a": 0.084, "b": 0.078, "c": 0.069}, "O": {"a": 0.095, "b": 0.095, "c": 0.092}}}, "measured": ["Measured on Li2WO4 (R-3): Debye temperature 205 K (powder, X-ray diffraction).", "Measured on Li2WO4 (R-3): Debye temperature 172 K (effective value from 183W recoil-free fraction, anhydrous, Mössbauer recoil-free fraction).", "Measured on Li2WO4 (trigonal, R-3): standard entropy 113 J/(mol K).", "Measured on Li2WO4 (hexagonal, R-3): standard entropy 113 J/(mol K) (298 K)."], "ground_state": {"method": "r²SCAN", "program": "dft", "energy_above_hull_meV_per_atom": 7, "magnetic_order": "none"}, "notes_on_the_results": {"notes": ["For the interpolation, each force constant, apart from the dipoles' part, which is summed by Ewald's method, is shared among its pair's periodic images, with weights that fall as the seventh power of their distance, and the shares are then adjusted to meet Born and Huang's conditions of rotational invariance and zero stress. That leaves the modes at the superlattice's own wavevectors as they were calculated.", "Calculated apart, the lowest mode is 15 cm⁻¹ at q = (1/3, 0, 0), where the interpolation gives 16.", "The zone's boundary is listed only where a wave doubles the cell. The softest mode there has 75% of its kinetic energy on W and 21% on O, and moves the atoms mostly along b. W moves furthest.", "The dispersion's lines are in the reciprocal axes of the conventional cell, and run from Γ up to the wave that doubles the primitive cell. A point with * is interpolated, which is least sure for the lowest branches, and can make a real mode imaginary, or an imaginary one real. At ζ = 0 the longitudinal modes have their shift for that direction.", "The remaining notes are on the crystal's structure and ground state.", "The crystal lies 7 meV per atom above another structure of this formula, a measured one (COD 2310515) in space group R-3."]}, "run_times": {"this_property": ["r²SCAN single point, 102 runs: from 10 s (14 atoms, 64 k-points) to 29 s (28 atoms, 32 k-points) on 4 vCPUs (AMD EPYC), summing to 34 min.", "r²SCAN single point, 54 runs: from 10 s (56 atoms, 16 k-points) to 36 s (84 atoms, 18 k-points) on 16 vCPUs (AMD EPYC), summing to 15 min.", "r²SCAN DFPT permittivity and Born charges with their ground state (14 atoms, 72 k-points, further k-points of its own for the field's response): 9 s on 16 vCPUs (AMD EPYC).", "phonopy, phonon spectrum and thermal properties from given force constants (14 atoms): 6 s on 4 vCPUs (AMD EPYC).", "phonopy, phonon spectrum and thermal properties from given force constants (14 atoms): 40 s on 1 vCPU (Intel Xeon).", "phonopy, phonon density of states from given force constants (14 atoms): 15 s on 1 vCPU (Intel Xeon).", "phonopy, phonon dispersion from given force constants (14 atoms): 1 s on 1 vCPU (Intel Xeon).", "Together these used 6.2 vCPU-hours."]}}